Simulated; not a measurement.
{"formula": "C3H7MnNO6", "space_group": "Pna2_1", "property": "electric field gradients and quadrupole couplings", "method": {"name": "r²SCAN+U+rVV10 (U = 1.7 eV on Mn)", "program": "dft", "known_error": "In our tests on 74 crystals, none a known magnet or with a U, 83 quadrupole couplings lay typically 10% from the measured ones, but small ones can be far off, and in four salts with nearly degenerate d orbitals Fe's Mössbauer splittings were mostly 1.6 to 3 times too large."}, "notes": ["The gradients are for atoms at rest. Vzz is the tensor's principal value of largest size. A coupling is the size of eQVzz/h, for the isotope's tabulated quadrupole moment Q (Stone, IAEA, INDC(NDS)-0833, 2021). A site's number counts its element's sites in the structure's order.", "The gradients are those of the magnetic state, whose order, uneven filling of the orbitals or slight distortion can give a site a gradient or an asymmetry that the structure's symmetry forbids. Where it makes a site's atoms differ, the largest is given. An NQR line leaves out the hyperfine field of that order, which would split it.", "Our tests had no ²H, and no ¹⁴N in a molecule. Where water or a CH₃, NH₃ or NH₄ group turns, a measured coupling is an average, and can be far smaller.", "The remaining notes are on the crystal's structure and ground state.", "In our tests on oxides of divalent Mn or Ni, the gap in r²SCAN with a U was mostly too narrow, by up to 1.8 eV.", "r²SCAN+U+rVV10 can choose the wrong magnetic order, or give one to a crystal that really has none."], "caution": "The crystal's structure or ground state is in some doubt; see the notes after the results.", "values": {"sites": {"N": {"Vzz_1e21_V_per_m2": -0.84, "asymmetry": 0.77, "isotope": "14N", "quadrupole_coupling_size_MHz": 0.416, "highest_NQR_line_MHz": 0.392}, "H1": {"Vzz_1e21_V_per_m2": 2.54, "asymmetry": 0.03, "isotope": "2H", "quadrupole_coupling_size_MHz": 0.175, "highest_NQR_line_MHz": 0.133}, "H2": {"Vzz_1e21_V_per_m2": 2.48, "asymmetry": 0.04, "isotope": "2H", "quadrupole_coupling_size_MHz": 0.171, "highest_NQR_line_MHz": 0.13}, "H3": {"Vzz_1e21_V_per_m2": 2.5, "asymmetry": 0.05, "isotope": "2H", "quadrupole_coupling_size_MHz": 0.173, "highest_NQR_line_MHz": 0.132}, "H4": {"Vzz_1e21_V_per_m2": 2.95, "asymmetry": 0.01, "isotope": "2H", "quadrupole_coupling_size_MHz": 0.204, "highest_NQR_line_MHz": 0.153}, "H5": {"Vzz_1e21_V_per_m2": 3.14, "asymmetry": 0.03, "isotope": "2H", "quadrupole_coupling_size_MHz": 0.217, "highest_NQR_line_MHz": 0.165}, "H6": {"Vzz_1e21_V_per_m2": 2.48, "asymmetry": 0.04, "isotope": "2H", "quadrupole_coupling_size_MHz": 0.171, "highest_NQR_line_MHz": 0.13}, "H7": {"Vzz_1e21_V_per_m2": 2.86, "asymmetry": 0.03, "isotope": "2H", "quadrupole_coupling_size_MHz": 0.198, "highest_NQR_line_MHz": 0.149}, "Mn": {"Vzz_1e21_V_per_m2": -1.37, "asymmetry": 0.66, "Vzz_axis": "at 46° to its shortest bond (to O)", "isotope": "55Mn", "quadrupole_coupling_size_MHz": 10.9, "highest_NQR_line_MHz": 3.06}, "C1": {"Vzz_1e21_V_per_m2": 4.04, "asymmetry": 0.42}, "C2": {"Vzz_1e21_V_per_m2": 4.17, "asymmetry": 0.48}, "C3": {"Vzz_1e21_V_per_m2": 4.02, "asymmetry": 0.44}, "O1": {"Vzz_1e21_V_per_m2": -12.7, "asymmetry": 0.42, "isotope": "17O", "quadrupole_coupling_size_MHz": 7.86, "highest_NQR_line_MHz": 2.28}, "O2": {"Vzz_1e21_V_per_m2": -11.5, "asymmetry": 0.62, "isotope": "17O", "quadrupole_coupling_size_MHz": 7.1, "highest_NQR_line_MHz": 2.0}, "O3": {"Vzz_1e21_V_per_m2": -12.7, "asymmetry": 0.49, "isotope": "17O", "quadrupole_coupling_size_MHz": 7.84, "highest_NQR_line_MHz": 2.26}, "O4": {"Vzz_1e21_V_per_m2": -12.7, "asymmetry": 0.55, "isotope": "17O", "quadrupole_coupling_size_MHz": 7.84, "highest_NQR_line_MHz": 2.23}, "O5": {"Vzz_1e21_V_per_m2": -11.7, "asymmetry": 0.59, "isotope": "17O", "quadrupole_coupling_size_MHz": 7.25, "highest_NQR_line_MHz": 2.05}, "O6": {"Vzz_1e21_V_per_m2": -11.3, "asymmetry": 0.67, "isotope": "17O", "quadrupole_coupling_size_MHz": 7.01, "highest_NQR_line_MHz": 1.96}}}, "structure": {"cell": {"a": 6.795, "b": 9.337, "c": 10.548}, "sites": [["N", "4a", 0.1566, 0.1316, -0.0017], ["H", "4a", 0.0135, 0.1024, 0.0207], ["H", "4a", 0.0617, 0.2342, 0.3688], ["H", "4a", 0.1407, 0.7668, 0.0652], ["H", "4a", 0.163, 0.1691, 0.9069], ["H", "4a", 0.2077, 0.2064, 0.0611], ["H", "4a", 0.1962, 0.9759, 0.344], ["H", "4a", 0.2463, 0.0433, 0.0061], ["Mn", "4a", 0.1054, 0.4963, 0.2091], ["C", "4a", 0.0506, 0.7908, 0.796], ["C", "4a", 0.196, 0.4658, 0.9219], ["C", "4a", 0.2475, 0.2887, 0.6391], ["O", "4a", 0.0175, 0.462, 0.8956], ["O", "4a", 0.0665, 0.7045, 0.7046], ["O", "4a", 0.1505, 0.9018, 0.813], ["O", "4a", 0.1498, 0.4017, 0.6255], ["O", "4a", 0.2306, 0.1989, 0.7271], ["O", "4a", 0.2339, 0.9573, 0.533]], "relaxed_in": "r²SCAN+U+rVV10 (U = 1.7 eV on Mn)", "starting_structure": "a measured one from the Crystallography Open Database"}, "ground_state": {"method": "r²SCAN+U+rVV10", "program": "dft", "energy_above_hull_meV_per_atom": 102, "magnetic_order": "antiferromagnetic", "kind_of_order_is_decided_in_this_method": false}, "notes_on_the_results": {"notes": ["By Löwdin's projections, Mn's d orbitals hold 5.19 electrons, and dxy + dx²−y² − (dxz + dyz)/2 − dz² is −0.01, with z along the axis of Vzz. These counts move charge from anions to cations, so they compare only between sites with like neighbours, and to about 0.03 electron. A positive imbalance makes Vzz more positive, but uneven p orbitals, which aren't counted, often outweigh it.", "The remaining notes are on the crystal's structure and ground state.", "The magnetic order is undecided, since the lowest states are too close to rank with confidence.", "The gap depends on the order: in r²SCAN+U+rVV10 and on the same k-points, another state, with a net moment of 2.5 μB per formula unit, has a gap that is 0.11 eV narrower."]}, "run_times": {"this_property": ["r²SCAN+U+rVV10 single point with electric field gradients (72 atoms, 60 k-points, spin-polarised): 1.9 min on 16 vCPUs (AMD EPYC).", "r²SCAN+U+rVV10 single point (72 atoms, 60 k-points, spin-polarised): 2.9 min on 16 vCPUs (AMD EPYC).", "Together these used 78 vCPU-minutes."]}}